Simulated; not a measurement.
{"formula": "CaVSi2O6", "space_group": "C2/c", "property": "magnetic ordering temperature, exchange couplings and magnons", "method": {"name": "r²SCAN+U (U = 1 eV on V) fit to collinear orders' energies, with a classical Monte Carlo", "program": "The DFT code and UppASD 6.0.2", "known_error": "On oxides and fluorides with a U it was mostly too low, and came within a quarter of the measured ordering temperature for 7 of 9 in our first test but only 1 of 11 in a second, where it gave 0.1 to 2 times the measured one, and it was far too high for a ferromagnetic iodide."}, "notes": ["The couplings are from the energies of collinear orders, with the relaxed crystal held. 14 runs were made, in cells of up to 40 atoms. The k-meshes have 24 to 48 points.", "The magnons are from linear spin-wave theory without anisotropy.", "The Curie–Weiss temperature is much rougher than an ordering temperature, and can have the wrong sign where couplings compete.", "A coupling's neighbours are the number of such pairs that an atom of its first site has, on average.", "With the same couplings, quantum spins S would have mean-field and Curie–Weiss temperatures (S + 1)/S times as large as these classical ones.", "With a U the couplings and magnons may still be too strong. Classical spins order too low, which can hide that in the temperature.", "The remaining notes are on the crystal's structure and ground state.", "In our tests on oxides, the gap in r²SCAN with a U missed measured ones by 0.5 eV on average, and was about as often too wide as too narrow.", "r²SCAN+U can choose the wrong magnetic order, or give one to a crystal that really has none."], "caution": "Some of these results are doubtful; see the notes after them.", "structure": {"cell": {"a": 9.926, "b": 9.01, "c": 5.236, "beta": 104.89}, "sites": [["Ca", "4e", 0, 0.2005, 0.25], ["V", "4e", 0, 0.5881, 0.25], ["Si", "8f", 0.2109, 0.0933, 0.7666], ["O", "8f", 0.1218, 0.4082, 0.1519], ["O", "8f", 0.1364, 0.2472, 0.6746], ["O", "8f", 0.1496, 0.02, 0.0068]], "relaxed_in": "r²SCAN+U (U = 1 eV on V)", "starting_structure": "a calculated one from the Materials Project"}, "values": {"neel_temperature_K": null, "mean_field_temperature_K": 329, "curie_weiss_temperature_K": -330, "model_keeps_the_order": true, "magnon_bandwidth_meV": 57, "fastest_magnon_speed_km_per_s": 22, "slowest_magnon_speed_km_per_s": 4.1, "mean_spins_with_what_they_induce_μB": {"V": 3.0}, "chief_couplings": [{"pair": "V–V", "distance_Å": 3.06, "neighbours": 2, "spins": "opposed", "J_meV": -42.3}, {"pair": "V–V", "distance_Å": 5.24, "neighbours": 2, "spins": "parallel", "J_meV": -0.27}, {"pair": "V–V", "distance_Å": 5.77, "neighbours": 2, "spins": "opposed", "J_meV": -0.27}, {"pair": "V–V", "distance_Å": 6.7, "neighbours": 4, "spins": "parallel", "J_meV": 0.11}]}, "ground_state": {"method": "r²SCAN+U", "program": "dft", "energy_above_hull_meV_per_atom": 0, "magnetic_order": "antiferromagnetic"}, "notes_on_the_results": {"notes": ["They are fitted to E = −Σ J e·e over pairs of unit vectors, so a positive J favours parallel spins. There are 5 couplings, out to 6.8 Å, which take in those of longer bonds. Of the couplings, 1 is too small to tell from none, and taken as none. The fit misses the energies by 0.01 meV per spin, where those energies span 85 meV per spin.", "All of one atom's couplings add up to: V +85.1 meV. In such a sum each counts as positive where it favours this order. In the model, parallel spins lie 85 meV per spin above this order, with the structure held.", "In the model this order is stable against every small turn, so no spiral, canting or other order lies lower.", "In a classical Monte Carlo (UppASD) it orders at 47 K, against 329 K in mean field. Its couplings of over a twentieth of the strongest join the spins only into chains. The Monte Carlo's figure then rests on what little holds the order together, and on the shape of the sample that was simulated, so it isn't given as a value. Whether and where the real crystal orders would also depend on quantum fluctuations and on the anisotropy, which is left out."]}, "run_times": {"this_property": ["r²SCAN+U single point, 2 runs (20 atoms, 48 k-points, spin-polarised): 20 to 28 s each on 4 vCPUs (AMD EPYC).", "r²SCAN+U single point, 12 runs (40 atoms, spin-polarised): from 12 s (24 k-points) to 19 s (30 k-points) on 16 vCPUs (AMD EPYC), summing to 2.8 min.", "UppASD, classical Heisenberg Monte Carlo temperature scan with the model's ground state and spin waves (2 spins and 10 couplings per cell, supercells of some thousands of spins): 18 s on 16 vCPUs (AMD EPYC).", "Together these used 53 vCPU-minutes."]}}